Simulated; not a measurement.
{"formula": "La(CN2)Br", "space_group": "P2_1/m", "property": "relaxed structure and formation energy", "method": {"name": "r²SCAN", "program": "dft", "known_error": "On compounds other than oxides and halides in our tests, it missed measured formation enthalpies by 0.06 eV per atom and volumes by 1.6% on average. Its competing phases and elements may have used any of our builds. Put on one zero, their energies agreed within 0.13 meV per atom in nine of ten, but about one magnetic run in fifty ended in another state."}, "notes": ["A learned potential took the relaxation's first steps, and DFT finished it. No distortion of lower symmetry was looked for, except any that an order of spins or orbitals brings, so the crystal may be unstable against one.", "The hull is built from a list of measured and predicted phases of these elements, in the same method. Most of those were relaxed by a learned potential and then loosely by DFT, which in a few left the potential's cell as it was.", "A label such as N1 counts that element's sites, in the structure's order.", "Our list of phases has no other structure of this formula, so none was compared.", "The gap in r²SCAN is typically 20 to 30% too narrow, by our tests."], "values": {"formation_energy_eV_per_atom": -1.323, "energy_above_hull_meV_per_atom": 0, "cohesive_energy_eV_per_atom": 5.81, "band_gap_eV": 3.62, "gap_is_direct": false, "least_direct_gap_eV": 3.81, "density_g_per_cm3": 5.05, "volume_Å3_per_atom": 17.04, "magnetic_order": "none", "dimensions_of_bonding": 3, "is_polar": false, "nearest_neighbours_Å": {"C–N": 1.21, "La–N": 2.58, "C–Br": 3.18}, "neighbours": {"La": "5 N (2 at 2.58, 1 at 2.63 and 2 at 2.66 Å) and 4 Br (1 at 3.19, 2 at 3.22 and 1 at 3.25 Å)", "C": "2 N at 1.21 and 1.24 Å (178° apart)", "N1": "1 C at 1.24 Å and 3 La (1 at 2.63 and 2 at 2.66 Å)", "N2": "1 C at 1.21 Å and 2 La at 2.58 Å", "Br": "2 C at 3.18 Å and 4 La (1 at 3.19, 2 at 3.22 and 1 at 3.25 Å)"}, "shortest_distances_of_other_pairs_Å": {"La–C": 3.12}, "lowest_mixture_of_other_formulas": [{"formula": "La2(CN2)3", "space_group": "C2/m", "share_of_atoms": 0.733, "formation_energy_eV_per_atom": -0.923, "structure_is_by_analogy": true}, {"formula": "LaBr3", "space_group": "P6_3/m", "share_of_atoms": 0.267, "formation_energy_eV_per_atom": -2.303, "structure_is_from": "the Materials Project"}], "energy_above_that_mixture_meV_per_atom": -32}, "structure": {"cell": {"a": 5.396, "b": 4.088, "c": 7.839, "beta": 99.84}, "sites": [["La", "2e", 0.177, 0.25, 0.2246], ["C", "2e", 0.3482, 0.25, 0.8634], ["N", "2e", 0.1255, 0.25, 0.8844], ["N", "2e", 0.5678, 0.25, 0.8471], ["Br", "2e", 0.7407, 0.25, 0.4527]], "relaxed_in": "r²SCAN", "before_relaxation": {"source": "a calculated one, made by putting other elements into a structure from the Materials Project or the Crystallography Open Database and relaxing it with the learned potential PET-OMat", "space_group": "P2_1/m", "cell": {"a": 5.428, "b": 4.099, "c": 7.836, "beta": 100.02}, "sites": [["La", "2e", 0.1765, 0.25, 0.2252], ["C", "2e", 0.3479, 0.25, 0.8627], ["N", "2e", 0.1252, 0.25, 0.8849], ["N", "2e", 0.5674, 0.25, 0.8453], ["Br", "2e", 0.7403, 0.25, 0.4546]]}}, "notes_on_the_results": {"notes": ["Through its 5 N and 4 Br, La shares faces with 2 La, edges with 6 La, and corners with 2 La. That count leaves out C.", "The formation energy is relative to double hcp La, graphite, N₂ molecules and solid Br₂.", "The relaxed crystal is itself among the listed phases, one from Alexandria.", "No moments survive from a start with parallel spins.", "The band gap is indirect, from a point near k = (0.43, 0.03, −0.14) to Γ. The least direct gap lies at Γ. Here k is in the reciprocal axes of the conventional cell."]}, "run_times": {"relaxation_and_ground_state": ["The learned potential PET-MAD, first guess at the structure, which DFT may not use (10 atoms): 12 s on 4 vCPUs (AMD EPYC).", "r²SCAN single point, 2 runs (10 atoms): 14 s (60 k-points, spin-polarised) and 35 s (240 k-points) on 4 vCPUs (Intel Xeon).", "r²SCAN relaxation (10 atoms, 60 k-points, 6 steps): 20 s on 4 vCPUs (Intel Xeon).", "r²SCAN single point with band energies (10 atoms, 60 k-points, bands at 124 k-points): 3 s on 16 vCPUs (AMD EPYC).", "r²SCAN single point with band energies (10 atoms, 60 k-points, bands at 24 k-points): 12 s on 4 vCPUs (Intel Xeon).", "Together these used 7.0 vCPU-minutes."]}}